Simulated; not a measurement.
{"formula": "CaPt6CuB2", "space_group": "P6/mmm", "property": "plasma frequency and Fermi velocity", "method": {"name": "r²SCAN", "program": "The DFT code and BoltzTraP2 26.3.1", "known_error": "In our tests on 28 metals, its plasma frequencies missed the measured ones by 13% in the median and were mostly too high, most of all in the magnets Fe and FeSn, at 1.7 and 2.6 times the measured."}, "notes": ["BoltzTraP2 interpolated the bands from 133 irreducible k-points. The sums over the Fermi surface are at 300 K, without spin–orbit coupling. The plasma frequency is Drude's, unscreened. All electrons are taken to have one mean free path λ, which isn't calculated. Correlations that make electrons heavier are left out."], "values": {"plasma_frequency_eV": 5.87, "rms_fermi_velocity_1e5_m_per_s": 8.13, "resistivity_times_mean_free_path_1e-16_ohm_m2": 12.1, "lowest_plasma_frequency_eV": 4.94, "highest_plasma_frequency_eV": 7.38, "resistivity_times_mean_free_path_along_best_axis_1e-16_ohm_m2": 8.33, "resistivity_times_mean_free_path_along_worst_axis_1e-16_ohm_m2": 15.6}, "structure": {"cell": {"a": 5.501, "c": 5.571}, "sites": [["Ca", "1a", 0, 0, 0], ["Pt", "6i", 0.5, 0, 0.2615], ["Cu", "1b", 0, 0, 0.5], ["B", "2c", "1/3", "2/3", 0]], "relaxed_in": "r²SCAN", "starting_structure": "a calculated one, made by putting other elements into a structure from the Materials Project or the Crystallography Open Database and relaxing it with the learned potential PET-OMat"}, "ground_state": {"method": "r²SCAN", "program": "dft", "energy_above_hull_meV_per_atom": 48, "magnetic_order": "none"}, "notes_on_the_results": {"notes": ["The plasma frequency is 4.94 eV in the ab plane and 7.38 along c, with a root mean square of 5.87. On their own k-mesh, these sums have 0.29 states per eV and atom at the Fermi level.", "The resistivity times λ is 15.6 × 10⁻¹⁶ Ω m² in the ab plane and 8.33 along c, with a harmonic mean of 12.1."]}, "run_times": {"this_property": ["r²SCAN single point with band energies (10 atoms, 7×7×7 k-mesh, bands at 60 k-points): 14 s on 4 vCPUs (AMD EPYC).", "r²SCAN single point with band energies, 2 runs (10 atoms, 7×7×7 k-mesh): 9 s (bands at 133 k-points) and 15 s (bands at 320 k-points) on 16 vCPUs (AMD EPYC).", "BoltzTraP2, band interpolation and Boltzmann transport, 2 runs (10 atoms, 8 bands): 17 s (60 irreducible k-points) and 20 s (133 irreducible k-points) on 4 vCPUs (AMD EPYC).", "Together these used 9.8 vCPU-minutes."]}}